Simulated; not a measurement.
{"material": "amorphous SiO₂/largely crystalline HfO₂ with an oxide layer of 75% Pb and 25% Ce", "family": "dipole layers between amorphous silica and largely crystalline hafnia", "design": {"dopant": "Pb", "codopant": "Ce", "share": 25}, "added_cations_1e14_per_cm2": {"Ce": 1.81, "Pb": 5.44}, "method": "Learned potentials made this structure. NEP89 quenched the two films, and PET-MAD relaxed them, and then, with every mass set to 25 u, melted the middle of the stack at 5000 K, held it at 3200 K for 4.5 ps, cooled it to 1400 K in 9 ps and then to 100 K, and relaxed it. r²SCAN at 500 eV (PAW, Γ point, dipole correction) then relaxed it for up to 12 steps, towards 0.12 eV/Å. Atoms tagged 0 stayed where the potentials put them, and those tagged 2 moved as one body. The undoped stacks' and crystalline oxides' values were calculated beforehand in the DFT code, with the same PAW files. A threshold shift is the vacuum step of a blank, which is the same stack with a layer of HfO₂, less this stack's.", "check_against_measurements": "This method missed its check: for six elements, differences between mean shifts were 0.32 V off, where 0.25 was allowed and predicting no change gives 0.44. That supports a large change's direction, and not its size. The other quantities are unchecked. No measured shift was compared for Ce. No measured shift was compared for Pb.", "limits": "There is no silicon channel, gate metal or fixed charge, and the layer was put at the interface by hand. The potentials have no explicit long-range electrostatics. PET-MAD's energies favour large dipoles more than r²SCAN's do, so it probably exaggerates differences between layers. The slab's free faces can set its gap. The melt's height is fixed by an assumed volume for each oxide, which the added thickness mostly repeats.", "note": "This is one small glass. Its step scatters from glass to glass by 0.6 to 1.2 V, depending on the layer, so only the mean of many is a prediction. A state's shares are as the DFT code divides it among the atoms, and another division would give other shares.", "zero_of_the_shifts": "The blank only adds HfO₂ to HfO₂, which should shift nothing, yet its vacuum step lies 0.26 ± 0.05 V from that of the stack with no layer, for an unknown cause. So the zero of these shifts is unsure by about that much, and those from the blank were mostly more negative than the measured ones.", "threshold_shift_of_all_cells_V": {"mean": -0.707, "standard_error": 0.065, "cells": 122, "mean_from_the_stack_with_no_layer": -0.448}, "r2SCAN": {"vacuum_step_hafnia_less_silica_eV": -1.507, "slab_gap_eV": 1.207, "highest_filled_state_shares": {"O": 0.78, "Si": 0.04, "Hf": 0.0, "Pb": 0.17, "Ce": 0.0}, "lowest_empty_state_shares": {"O": 0.03, "Si": 0.0, "Hf": 0.0, "Pb": 0.0, "Ce": 0.97}, "threshold_shift_V": 0.217, "largest_force_left_eV_per_angstrom": 0.115, "dopants": {"Ce": {"effective_coordination_number": 4.61, "oxygen_bond_angstrom": 2.188, "share_of_its_oxygens_on_Si": 0.2, "share_of_its_oxygens_on_Hf": 0.7}, "Pb": {"effective_coordination_number": 3.45, "oxygen_bond_angstrom": 2.359, "share_of_its_oxygens_on_Si": 0.44, "share_of_its_oxygens_on_Hf": 0.56}}, "Si_O_Si_bridges": 43, "oxygens_on_one_Si": 10, "O_O_bonds": 0}, "structure_from_the_learned_potentials": {"cell_angstrom": [10.5, 10.5, 30.0], "elements": "O Si O Si O O O Si Si Si Si O O O O O O O Si O O O O O O O O Si Si O O O Si Si Si Si O O O O O Si O Si Si O O Si O O O Si Si Si O O Si O O O O O O O O O O Si Si O O Si O O O Hf Hf O O O O Hf Hf O O Hf O O O Hf Hf O Hf O O O O O O Hf Hf Hf O Hf Hf O O O O O O O O O Hf Hf Hf O O O O Hf Hf O O O Hf O O Hf O Hf Hf O Hf O O O O Hf O O O O Pb O Ce Ce Pb O O O O Pb O O Pb Pb Pb O O O", "tags": "000111001000100001110011001000101100001100001110000111111100111110111110122111221122221221111121112222111211111111122221222222111121212122122222111111111111111111", "positions_angstrom": [[5.39, 8.342, 5.966], [2.246, 3.444, 6.05], [2.34, 6.485, 8.034], [2.431, 8.895, 11.723], [9.058, 5.344, 10.789], [5.653, 0.9, 15.913], [1.194, 2.421, 5.333], [0.856, 8.887, 6.549], [7.625, 4.813, 10.207], [4.861, 2.137, 6.665], [2.404, 6.354, 6.405], [0.125, 1.775, 7.658], [9.792, 9.288, 10.362], [1.341, 10.381, 6.111], [5.27, 7.155, 8.282], [6.27, 3.005, 6.677], [5.158, 4.375, 8.525], [3.187, 3.951, 10.045], [1.754, 1.298, 11.237], [4.726, 5.408, 14.894], [3.773, 2.955, 5.758], [7.704, 4.504, 8.56], [0.271, 0.884, 11.73], [3.436, 4.876, 12.624], [3.962, 6.274, 6.036], [1.108, 8.76, 8.146], [1.21, 5.048, 11.34], [6.443, 4.4, 7.53], [5.823, 9.786, 6.58], [7.312, 9.922, 5.991], [7.522, 10.402, 10.612], [1.628, 7.661, 5.81], [4.367, 4.233, 13.835], [6.27, 2.752, 11.786], [0.986, 2.712, 8.638], [5.941, 8.342, 9.138], [6.418, 5.698, 6.538], [5.719, 9.681, 8.209], [2.358, 8.041, 10.34], [2.716, 0.007, 11.44], [4.353, 1.982, 8.216], [0.433, 1.247, 6.154], [5.031, 0.62, 6.106], [8.786, 10.09, 6.544], [10.215, 9.868, 11.81], [5.29, 8.516, 10.571], [3.452, 8.346, 12.807], [1.553, 7.498, 9.048], [9.752, 8.802, 6.281], [9.444, 0.815, 5.692], [1.853, 4.984, 5.715], [2.517, 4.128, 11.502], [0.046, 5.224, 10.22], [1.147, 9.418, 17.388], [0.884, 8.908, 12.392], [2.249, 2.606, 12.066], [7.385, 10.382, 12.225], [5.159, 2.489, 10.646], [0.121, 3.906, 9.285], [8.699, 10.322, 8.159], [7.591, 8.182, 9.228], [6.434, 5.731, 10.667], [5.656, 3.57, 13.072], [0.274, 6.635, 9.494], [1.682, 1.715, 9.694], [2.088, 3.343, 7.649], [6.537, 3.92, 16.466], [8.414, 9.538, 9.53], [4.44, 3.18, 9.334], [7.548, 3.386, 11.075], [6.748, 1.374, 12.561], [5.295, 6.881, 6.68], [6.019, 5.445, 18.762], [7.841, 0.482, 24.663], [7.512, 9.232, 22.85], [5.092, 5.831, 20.567], [6.919, 2.056, 16.899], [0.667, 2.392, 18.884], [10.281, 0.487, 24.612], [4.984, 9.239, 22.654], [9.005, 6.604, 15.562], [2.323, 3.646, 19.37], [1.15, 3.982, 23.139], [2.59, 3.981, 24.665], [5.031, 7.487, 24.612], [8.986, 5.732, 24.239], [9.003, 3.834, 20.715], [7.84, 3.982, 24.667], [2.263, 2.232, 22.851], [9.986, 1.978, 20.538], [4.96, 5.142, 17.004], [8.561, 2.514, 18.381], [1.424, 3.727, 14.963], [6.164, 0.576, 21.007], [2.59, 0.481, 24.665], [3.445, 4.085, 17.651], [8.986, 5.582, 18.864], [0.648, 7.372, 21.029], [7.513, 2.234, 22.852], [3.735, 5.732, 24.24], [3.736, 9.231, 24.239], [6.4, 3.984, 23.14], [1.369, 2.027, 16.013], [7.17, 9.325, 20.339], [10.474, 9.232, 20.48], [2.262, 9.232, 22.85], [6.348, 4.002, 20.972], [8.829, 8.381, 19.767], [1.675, 5.591, 15.656], [1.142, 5.369, 18.89], [3.39, 1.828, 19.509], [6.346, 7.499, 21.006], [4.339, 7.084, 17.048], [5.957, 9.352, 18.779], [5.058, 2.266, 20.49], [1.149, 0.482, 23.139], [8.986, 2.233, 24.24], [10.281, 3.988, 24.609], [10.235, 2.239, 22.655], [1.055, 3.953, 21.022], [7.841, 7.482, 24.664], [1.15, 7.482, 23.137], [8.986, 9.232, 24.239], [2.59, 7.481, 24.663], [10.234, 9.242, 22.653], [10.234, 5.741, 22.653], [7.602, 4.087, 19.284], [3.7, 7.025, 19.882], [0.88, 0.534, 21.044], [10.332, 5.537, 20.48], [2.263, 5.731, 22.85], [10.141, 1.997, 17.081], [6.4, 7.482, 23.139], [0.594, 8.197, 16.429], [6.399, 0.482, 23.138], [10.456, 10.497, 17.28], [7.513, 5.732, 22.853], [10.281, 7.487, 24.61], [3.866, 4.157, 20.536], [3.735, 2.231, 24.241], [4.985, 2.238, 22.656], [5.03, 3.986, 24.612], [5.031, 0.484, 24.611], [4.984, 5.741, 22.655], [8.648, 4.453, 14.371], [3.429, 3.166, 14.602], [4.009, 8.576, 18.607], [10.447, 5.996, 17.108], [2.959, 7.38, 15.1], [8.881, 0.313, 20.408], [0.093, 3.834, 13.618], [8.903, 9.975, 12.786], [2.685, 9.727, 16.918], [5.615, 7.174, 12.214], [10.16, 3.979, 16.304], [8.56, 1.644, 15.887], [4.783, 0.298, 13.903], [9.035, 8.825, 15.488], [3.479, 1.576, 16.988], [6.428, 9.443, 13.11], [1.351, 8.974, 18.938], [6.082, 2.52, 18.775]]}, "structure_after_r2SCAN": {"cell_angstrom": [10.5, 10.5, 30.0], "elements": "O Si O Si O O O Si Si Si Si O O O O O O O Si O O O O O O O O Si Si O O O Si Si Si Si O O O O O Si O Si Si O O Si O O O Si Si Si O O Si O O O O O O O O O O Si Si O O Si O O O Hf Hf O O O O Hf Hf O O Hf O O O Hf Hf O Hf O O O O O O Hf Hf Hf O Hf Hf O O O O O O O O O Hf Hf Hf O O O O Hf Hf O O O Hf O O Hf O Hf Hf O Hf O O O O Hf O O O O Pb O Ce Ce Pb O O O O Pb O O Pb Pb Pb O O O", "tags": "000111001000100001110011001000101100001100001110000111111100111110111110122111221122221221111121112222111211111111122221222222111121212122122222111111111111111111", "positions_angstrom": [[5.39, 8.342, 5.966], [2.246, 3.444, 6.05], [2.34, 6.485, 8.034], [2.416, 8.86, 11.728], [9.055, 5.321, 10.798], [5.533, 0.108, 15.835], [1.194, 2.421, 5.333], [0.856, 8.887, 6.549], [7.63, 4.789, 10.207], [4.861, 2.137, 6.665], [2.404, 6.354, 6.405], [0.125, 1.775, 7.658], [9.798, 9.239, 10.336], [1.341, 10.381, 6.111], [5.27, 7.155, 8.282], [6.27, 3.005, 6.677], [5.158, 4.375, 8.525], [3.2, 3.96, 10.067], [1.75, 1.251, 11.196], [4.654, 5.119, 14.954], [3.773, 2.955, 5.758], [7.704, 4.504, 8.56], [0.269, 0.839, 11.685], [3.395, 4.769, 12.686], [3.962, 6.274, 6.036], [1.108, 8.76, 8.146], [1.177, 4.98, 11.394], [6.443, 4.4, 7.53], [5.823, 9.786, 6.58], [7.312, 9.922, 5.991], [7.53, 10.383, 10.577], [1.628, 7.661, 5.81], [4.324, 4.004, 13.825], [6.272, 2.673, 11.749], [0.986, 2.712, 8.638], [5.941, 8.342, 9.138], [6.418, 5.698, 6.538], [5.719, 9.681, 8.209], [2.374, 7.987, 10.356], [2.702, -0.045, 11.38], [4.353, 1.982, 8.216], [0.433, 1.247, 6.154], [5.031, 0.62, 6.106], [8.786, 10.09, 6.544], [10.211, 9.827, 11.785], [5.282, 8.477, 10.572], [3.45, 8.408, 12.855], [1.553, 7.498, 9.048], [9.752, 8.802, 6.281], [9.444, 0.815, 5.692], [1.853, 4.984, 5.715], [2.498, 4.067, 11.52], [0.046, 5.206, 10.242], [0.795, 8.705, 17.252], [0.872, 8.86, 12.375], [2.282, 2.528, 12.034], [7.399, 10.327, 12.19], [5.159, 2.438, 10.611], [0.121, 3.906, 9.285], [8.699, 10.322, 8.159], [7.587, 8.166, 9.209], [6.441, 5.717, 10.652], [5.639, 3.485, 13.021], [0.294, 6.618, 9.526], [1.695, 1.705, 9.667], [2.088, 3.343, 7.649], [6.131, 3.185, 16.359], [8.422, 9.514, 9.513], [4.437, 3.176, 9.332], [7.538, 3.354, 11.056], [6.78, 1.316, 12.529], [5.295, 6.881, 6.68], [5.725, 4.625, 18.694], [7.579, -0.41, 24.586], [7.251, 8.34, 22.773], [4.805, 4.958, 20.507], [6.728, 1.381, 16.737], [0.426, 1.536, 18.786], [10.02, -0.406, 24.535], [4.722, 8.346, 22.577], [8.804, 5.817, 15.592], [2.069, 2.782, 19.282], [0.888, 3.09, 23.062], [2.328, 3.088, 24.588], [4.769, 6.594, 24.535], [8.725, 4.84, 24.162], [8.75, 2.944, 20.627], [7.579, 3.09, 24.59], [2.002, 1.34, 22.774], [9.761, 1.104, 20.469], [4.635, 4.437, 16.977], [8.335, 1.776, 18.188], [1.403, 3.164, 15.014], [5.887, -0.296, 20.926], [2.329, -0.411, 24.588], [3.153, 3.289, 17.566], [8.748, 4.78, 18.845], [0.328, 6.512, 20.935], [7.251, 1.341, 22.775], [3.473, 4.839, 24.163], [3.474, 8.338, 24.162], [6.138, 3.091, 23.063], [1.261, 1.36, 15.908], [6.811, 8.432, 20.279], [10.103, 8.367, 20.418], [2.001, 8.34, 22.773], [6.097, 3.142, 20.892], [8.47, 7.584, 19.625], [1.574, 5.038, 15.726], [0.915, 4.528, 18.858], [3.182, 0.95, 19.364], [6.078, 6.597, 20.941], [3.867, 6.369, 17.188], [5.497, 8.446, 18.803], [4.842, 1.408, 20.38], [0.888, -0.41, 23.062], [8.725, 1.34, 24.163], [10.02, 3.095, 24.532], [9.974, 1.347, 22.578], [0.803, 3.036, 20.945], [7.58, 6.59, 24.587], [0.889, 6.59, 23.06], [8.724, 8.34, 24.162], [2.329, 6.588, 24.586], [9.973, 8.349, 22.576], [9.972, 4.848, 22.576], [7.367, 3.27, 19.212], [3.365, 6.178, 19.979], [0.629, -0.375, 20.938], [10.09, 4.644, 20.418], [2.001, 4.838, 22.773], [9.978, 1.331, 16.93], [6.138, 6.59, 23.062], [0.374, 7.514, 16.2], [6.138, -0.411, 23.061], [10.139, 9.801, 17.041], [7.252, 4.839, 22.776], [10.02, 6.595, 24.533], [3.612, 3.264, 20.447], [3.474, 1.339, 24.164], [4.724, 1.345, 22.579], [4.769, 3.094, 24.535], [4.77, -0.409, 24.534], [4.722, 4.848, 22.578], [8.592, 3.539, 14.349], [3.435, 2.869, 14.553], [3.506, 7.803, 18.751], [10.268, 5.353, 17.111], [2.821, 6.826, 15.121], [8.597, -0.505, 20.356], [0.122, 3.28, 13.631], [8.904, 9.935, 12.746], [2.378, 9.027, 16.983], [5.565, 7.086, 12.177], [10.13, 3.342, 16.321], [8.395, 1.288, 15.62], [4.642, -0.024, 13.696], [8.91, 7.951, 15.119], [3.34, 0.754, 16.926], [6.444, 9.327, 13.0], [0.834, 8.091, 18.759], [5.892, 1.685, 18.682]]}, "run_times": ["melt and quench of 2 cells with the learned potential PET-MAD, 64 runs (162 atoms): 2,190 to 7,304 s each on 4 vCPUs (AMD EPYC, Intel Xeon).", "r²SCAN relaxation, 128 runs (162 atoms): 320 to 14,587 s each on 16 vCPUs (AMD EPYC, Intel Xeon).", "HSE06 single point, 3 runs (162 atoms): 591 to 923 s each on 16 vCPUs (AMD EPYC)."]}